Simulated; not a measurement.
{"subject": "Segregation of Ru to the coincidence interface of Rh(111) with N-terminated WC-type TaN(0001)", "series": ["Guests at the coincidence interface of Rh(111) with N-terminated WC-type TaN(0001), in which the guest changes", "Ru at the interfaces of Rh (fcc), in which the other material or the faces that meet changes"], "method": "Plane-wave PAW r²SCAN, at a cutoff of 510 eV, with no spin–orbit coupling, zero-point energy or entropy. The periodic cell has 187 sites and one guest for every 1.00 nm² of the interface, 10.7 Å from its images. Its size is fixed, and its second interface, whose atoms are held, is 12.8 Å away across the Rh. The learned potential PET-MAD proposed forms at the interface from 27 starts. r²SCAN relaxed 6 of those forms, mostly the likeliest to be lowest. The perfect crystal, in a cell of 108 sites, was searched likewise. The starts had the guest both on sites and in holes, and an atom that it replaces goes to the perfect crystal. A guest beside a vacancy wasn't tried, and a large one may lie lower there. Nor was it tried on the sites of the TaN or inside that, where it may lie lower. Relaxations ran to 0.015 eV/Å, looser than the program's default, on 4 k-points with a Gaussian smearing of 0.25 eV. Each energy is a single point on 25 k-points, at a smearing of 0.15 eV, with a search for lower electronic states, extrapolated to no smearing. In those the program solves a few k-points and interpolates to the rest, which isn't its default, and the search's trials take a coarser mesh. The other cells' meshes are about as dense. The other methods are such single points on r²SCAN's lowest structures, scaled to their own volume of Rh: PBEsol (480 eV, lengths × 0.9943) and RPBE (480 eV, lengths × 1.0142). Neighbours are an element's atoms up to 1.25 times as far as its nearest. A segregation energy is a form's energy less that of the guest's lowest form in the perfect crystal, so a negative one means that the interface binds it. Whether the guest would dissolve or precipitate isn't tested.", "known_errors": "In our tests on 6 cases at interfaces, twice the area moved the lowest segregation energy by 0.04 eV on average (8% of the mean size, and at most 0.11 eV), and the change in the work of separation by 0.07 eV on average (8% of the mean size, and at most 0.18 eV). Harder searches on other potentials found a form over 0.05 eV lower, in the bulk or at the interface, in none of 20 random cases, and on the faces in 4 of 20. None of those tests had a compound wire or SiO2. ", "lab_check": "Too few measurements could be compared to pass or fail our segregation energies at interfaces. Against the only one, a loosely measured enthalpy at Al's interface with Al₂O₃, r²SCAN bound the guest too weakly, by 57% of the measured size.", "clean_interface": {"method": "r²SCAN", "surface_cells_of_wire_and_partner": [16, 13], "angle_between_their_shortest_lattice_vectors_deg": 13.9, "wire_strain_percent": 0, "partner_principal_strains_percent": [1.5, 1.5], "wire_thickness_A": 12.8, "partner_thickness_A": 10.0, "wire_atoms_in_a_full_layer": 16, "wire_atoms_added_at_the_interface": 0, "wires_outer_layers": [{"atoms": 16, "spacing_from_the_partners_first_layer_A": 1.81}], "pairs_across_the_interface": {"Rh-N": {"shortest_A": 1.97, "within_2.56_A": {"pairs_per_nm2": 19.0, "mean_A": 2.11}}, "Rh-Ta": {"shortest_A": 2.96, "within_3.74_A": {"pairs_per_nm2": 33.0, "mean_A": 3.38}}}, "work_of_separation_J_m2": 2.57, "work_of_parting_one_layer_within_the_wire_J_m2": 4.37, "found_by": "learned potentials' searches over translations and the number of the wire's atoms, with the lowest forms relaxed in r²SCAN. The orientation and termination were chosen, and the interface was kept sharp."}, "in_the_perfect_crystal": [{"form": "in place of Rh", "r²SCAN": {"site_without_the_guest": {"neighbours": "12 Rh at a mean 2.69 Å", "Voronoi_volume_A3": 13.7}, "guest_to_neighbours_A": {"Rh": [2.67, 2.67, 2.67, 2.67, 2.67, 2.67, 2.67, 2.67, 2.67, 2.67, 2.67, 2.67]}, "guest_Voronoi_volume_A3": 13.5, "largest_move_of_the_host_A": 0.01, "guest_Bader_charge_e": 0.25, "guest_Hirshfeld_moment_muB": 0.0}, "PBEsol": {"guest_Hirshfeld_moment_muB": 0.0}, "RPBE": {"guest_Hirshfeld_moment_muB": 0.0}}], "at_the_interface": [{"form": "in place of Rh, 3.1 Å from the plane", "such_places_per_nm2": 1.0, "r²SCAN": {"site_without_the_guest": {"neighbours": "12 Rh at a mean 2.69 Å", "Voronoi_volume_A3": 13.7}, "guest_to_neighbours_A": {"Rh": [2.64, 2.64, 2.64, 2.66, 2.66, 2.66, 2.68, 2.69, 2.69, 2.69, 2.69, 2.69]}, "guest_Voronoi_volume_A3": 13.4, "largest_move_of_the_host_A": 0.02, "guest_Bader_charge_e": 0.28, "guest_Hirshfeld_moment_muB": 0.0, "segregation_energy_eV": -0.11}, "PBEsol": {"guest_Hirshfeld_moment_muB": 0.0}, "RPBE": {"guest_Hirshfeld_moment_muB": 0.0}}, {"form": "in place of Rh, 3.1 Å from the plane (the roomiest site)", "such_places_per_nm2": 3.0, "r²SCAN": {"site_without_the_guest": {"neighbours": "12 Rh at a mean 2.69 Å", "Voronoi_volume_A3": 13.8}, "guest_to_neighbours_A": {"Rh": [2.64, 2.65, 2.66, 2.67, 2.67, 2.67, 2.68, 2.68, 2.68, 2.68, 2.68, 2.7]}, "guest_Voronoi_volume_A3": 13.5, "largest_move_of_the_host_A": 0.06, "guest_Bader_charge_e": 0.26, "guest_Hirshfeld_moment_muB": 0.0, "segregation_energy_eV": -0.05}}, {"form": "in place of Rh, 3.1 Å from the plane", "such_places_per_nm2": 3.0, "r²SCAN": {"site_without_the_guest": {"neighbours": "12 Rh at a mean 2.68 Å", "Voronoi_volume_A3": 13.6}, "guest_to_neighbours_A": {"Rh": [2.63, 2.65, 2.65, 2.65, 2.65, 2.66, 2.68, 2.68, 2.68, 2.69, 2.69, 2.7]}, "guest_Voronoi_volume_A3": 13.4, "largest_move_of_the_host_A": 0.03, "guest_Bader_charge_e": 0.25, "guest_Hirshfeld_moment_muB": 0.0, "segregation_energy_eV": -0.05}}, {"form": "in place of Rh, 3.1 Å from the plane", "such_places_per_nm2": 3.0, "r²SCAN": {"site_without_the_guest": {"neighbours": "12 Rh at a mean 2.68 Å", "Voronoi_volume_A3": 13.6}, "guest_to_neighbours_A": {"Rh": [2.64, 2.65, 2.65, 2.66, 2.66, 2.66, 2.67, 2.67, 2.68, 2.68, 2.68, 2.7]}, "guest_Voronoi_volume_A3": 13.4, "largest_move_of_the_host_A": 0.02, "guest_Bader_charge_e": 0.24, "guest_Hirshfeld_moment_muB": 0.0, "segregation_energy_eV": -0.04}}, {"form": "in place of Rh, 0.8 Å from the plane", "such_places_per_nm2": 3.0, "r²SCAN": {"site_without_the_guest": {"neighbours": "2 N at a mean 2.23 Å, 9 Rh at a mean 2.71 Å and 2 Ta at a mean 3.34 Å", "Voronoi_volume_A3": 12.9}, "guest_to_neighbours_A": {"N": [2.15, 2.16], "Rh": [2.58, 2.62, 2.63, 2.72, 2.75, 2.76, 2.78, 2.79, 2.8], "Ta": [2.96, 3.68, 3.69]}, "guest_Voronoi_volume_A3": 12.5, "largest_move_of_the_host_A": 0.05, "guest_Bader_charge_e": 0.52, "guest_Hirshfeld_moment_muB": 0.0, "segregation_energy_eV": 0.03}}, {"form": "in place of Rh, 1.0 Å from the plane (the tightest site)", "such_places_per_nm2": 1.0, "r²SCAN": {"site_without_the_guest": {"neighbours": "1 N at a mean 1.97 Å and 9 Rh at a mean 2.67 Å", "Voronoi_volume_A3": 12.7}, "guest_to_neighbours_A": {"N": [1.98], "Rh": [2.6, 2.6, 2.6, 2.63, 2.63, 2.63, 2.69, 2.69, 2.69]}, "guest_Voronoi_volume_A3": 12.4, "largest_move_of_the_host_A": 0.03, "guest_Bader_charge_e": 0.48, "guest_Hirshfeld_moment_muB": 0.0, "segregation_energy_eV": 0.05}}], "lowest_form": {"segregation_energy_eV": {"r²SCAN": -0.11, "PBEsol": -0.1, "RPBE": -0.09}, "agreement": "The methods agree on the sign. In r²SCAN, PBEsol and RPBE the interface binds the guest. They span 0.02 eV, or 18% of the largest."}, "cohesion": {"method": "The cell is parted between its two materials by 13 Å of vacuum, with a dipole correction, and relaxed. The change in the work of separation is the guest's energy on the faces less that in its lowest form at the interface (Rice and Wang's measure), so a positive one strengthens it and a negative one embrittles it. This is ideal brittle parting, with no plasticity, and it matters only as far as the guest gathers there. r²SCAN relaxed 3 of the potential's forms on the faces. The two materials stay joined at the cell's second interface.", "lab_check": "This sort missed its lab check, of the sign of a guest's effect on adhesion. With the guest in the lowest form that counted on either face, r²SCAN (in some cases r²SCAN+rVV10) had the right sign in 12 of 13 cases where it lowers a measured adhesion, and in 6 of 11 where it raises one (3 of 11 before we found values on oxides' faces unsound, and stopped counting them). With the guest kept on the wire's face those were 9 of 13 and 9 of 11. Most of the measurements are loose, and a bare face can be far more reactive than a real one.", "doubts": ["Some of these results are doubtful; see the notes after them."], "with_the_guest_on_the_face_of_the_wire": {"form": "in place of Rh, 2.1 Å beneath the outermost plane of the face of Rh", "r²SCAN": {"site_without_the_guest": {"neighbours": "12 Rh at a mean 2.68 Å", "Voronoi_volume_A3": 13.5}, "guest_to_neighbours_A": {"Rh": [2.62, 2.62, 2.62, 2.67, 2.67, 2.67, 2.67, 2.67, 2.67, 2.68, 2.68, 2.68]}, "guest_Voronoi_volume_A3": 13.3, "largest_move_of_the_host_A": 0.02, "guest_Bader_charge_e": 0.3, "guest_Hirshfeld_moment_muB": 0.02, "change_in_work_function_eV": -0.02, "segregation_energy_eV": -0.1}, "PBEsol": {"guest_Hirshfeld_moment_muB": 0.0}, "RPBE": {"guest_Hirshfeld_moment_muB": 0.0}, "change_in_work_of_separation_eV_per_guest": {"r²SCAN": 0.0, "PBEsol": 0.0, "RPBE": -0.01}, "at_this_coverage": {"r²SCAN": {"J_m2": 0.0, "percent_of_the_clean_work": 0.0}}, "agreement": "In r²SCAN, PBEsol and RPBE the value is within 0.05 eV of zero."}, "with_the_guest_on_the_face_of_the_other_material": {"form": "added, 1.0 Å beyond the outermost plane of the face of TaN", "r²SCAN": {"guest_to_neighbours_A": {"N": [1.98, 1.98, 1.98], "Ta": [2.71, 2.71, 2.71]}, "largest_move_of_the_host_A": 0.08, "guest_Bader_charge_e": 0.86, "guest_Hirshfeld_moment_muB": 1.56, "change_in_work_function_eV": -0.84, "segregation_energy_eV": 0.91}, "PBEsol": {"guest_Hirshfeld_moment_muB": 0.0}, "RPBE": {"guest_Hirshfeld_moment_muB": 0.92}, "change_in_work_of_separation_eV_per_guest": {"r²SCAN": 1.01, "PBEsol": 1.03, "RPBE": 1.1}, "at_this_coverage": {"r²SCAN": {"J_m2": 0.16, "percent_of_the_clean_work": 6.3}}, "agreement": "The methods agree on the sign. In r²SCAN, PBEsol and RPBE it raises the work of this parting, which isn't the easiest. They span 0.09 eV, or 8% of the largest."}, "notes_on_the_results": {"doubts": ["In r²SCAN, on the faces, the cell without the guest is magnetic, which may be an artefact.", "So its faces are metastable, and the value of a guest that disturbs them is unsure by up to about 0.6 eV."]}}, "structure": {"about": "The lowest form at the interface, relaxed in r²SCAN, in Å, from the guest outwards. The interface is normal to z.", "cell": [[10.749, 0.0, 0.0], [-5.375, 9.309, 0.0], [-5.375, 3.103, 22.718]], "atoms": "Ru 0.00 0.00 0.00; Rh -1.31 -2.29 0.01; Rh 2.64 0.02 0.01; Rh -1.33 2.28 0.01; Rh 1.33 0.77 -2.17; Rh -1.33 0.77 -2.17; Rh 0.00 -1.54 -2.17; Rh 1.36 -2.32 0.01; Rh 1.33 2.33 0.01; Rh -2.69 -0.01 0.01; Rh 0.04 1.55 2.20; Rh -1.36 -0.74 2.20; Rh 1.32 -0.81 2.20; Rh -0.01 3.10 -2.21; Rh -2.68 -1.56 -2.21; Rh 2.69 -1.54 -2.21; Rh 2.67 1.66 2.29; Rh -2.77 1.49 2.29; Rh 0.10 -3.15 2.28; N -1.66 0.49 3.92; N 0.41 -1.68 3.92; N 1.25 1.20 3.92; Rh 3.95 -0.80 2.14; Rh -2.67 -3.02 2.14; Rh -1.29 3.82 2.14; Rh 4.00 2.35 -0.02; Rh 0.04 -4.64 -0.02; Rh -4.04 2.29 -0.02; Rh 2.68 3.09 -2.20; Rh -4.02 0.77 -2.20; Rh 1.34 -3.87 -2.20; Rh 4.03 -2.33 -0.04; Rh 4.03 0.78 -2.21; Rh -2.69 3.10 -2.21; Rh -1.34 -3.88 -2.21; Rh -1.34 -0.77 -4.40; Rh 0.00 1.55 -4.40; Rh 1.34 -0.78 -4.40; Rh 1.40 3.96 2.15; Rh 2.73 -3.19 2.15; Rh -4.13 -0.77 2.15; N -2.51 -2.43 4.03; N -0.85 3.39 4.03; N 3.36 -0.96 4.03; Rh -2.67 -4.62 -0.03; Rh 5.34 -0.01 -0.03; Rh -2.66 4.63 -0.03; Rh -2.68 1.55 -4.40; Rh 0.00 -3.10 -4.40; Rh 2.68 1.55 -4.40; Ta -1.23 -1.19 5.14; Ta -0.42 1.67 5.14; Ta 1.65 -0.47 5.14; Rh -3.97 3.77 2.13; N -3.67 2.66 3.94; Rh 4.02 -3.87 -2.22; Rh -4.03 -0.78 -4.40; Rh 1.34 3.88 -4.40; Rh 2.69 -3.10 -4.40; Rh -2.69 -3.10 -4.41; Rh -1.34 3.88 -4.41; Rh 4.03 -0.78 -4.41; Rh 5.38 -1.55 -2.22; N -4.51 -0.28 4.04; N 2.50 -3.77 4.04; N 2.02 4.05 4.04; Rh -5.50 1.55 2.13; Ta 0.81 -3.34 5.16; Ta -3.29 0.97 5.16; Ta 2.49 2.37 5.16; Rh 5.37 -3.10 2.11; Rh 0.00 0.00 -6.58; Rh -5.38 3.10 -2.21; N -1.65 0.48 6.63; N 0.41 -1.67 6.63; N 1.24 1.19 6.63; Ta -4.11 -1.91 5.18; Ta 3.72 -2.60 5.18; Ta 0.40 4.52 5.18; Ta -2.50 3.83 5.17; Rh -5.37 1.55 -4.39; Rh 6.72 -2.32 -0.04; Rh -4.03 3.88 -4.39; Rh 5.38 -4.66 -0.04; Rh 1.35 2.30 -6.60; Rh 1.32 -2.32 -6.60; Rh -2.67 0.01 -6.60; Rh -1.34 2.35 -6.59; Rh -1.36 -2.34 -6.59; Rh 2.71 -0.01 -6.59; N 5.38 -3.10 4.07; N -2.47 -2.39 6.66; N -0.83 3.33 6.66; N 3.30 -0.94 6.66; Rh 5.38 -3.10 -4.42; N -6.61 1.85 3.94; Ta -5.37 3.10 5.12; Rh -6.66 3.99 2.13; Rh -4.03 2.35 -6.57; Rh 4.05 2.31 -6.57; Rh -0.02 -4.66 -6.57; N -4.53 -0.23 6.66; N -3.72 2.64 6.64; Ta -6.18 0.26 5.17; Rh 6.72 -3.89 -2.22; Rh 4.03 -2.31 -6.62; Ta -1.24 -1.19 8.05; Ta -0.41 1.67 8.05; Ta 1.65 -0.47 8.06; Rh 2.67 -4.62 -6.58; Rh 5.41 0.00 -6.58; N -5.84 4.80 3.94; Ta 0.82 -3.34 8.05; Ta -3.30 0.96 8.05; Ta 2.48 2.38 8.05; Rh -0.12 -1.55 -8.76; Rh -1.28 0.88 -8.76; Rh 1.41 0.67 -8.76; Rh -6.72 3.88 -4.39; N 5.38 -3.10 6.67; N -2.91 5.50 6.66; Ta -4.13 -1.91 8.06; Ta 3.72 -2.62 8.06; Ta 0.41 4.53 8.06; Ta -2.49 3.82 8.05; Rh -2.71 -1.52 -8.88; Rh 0.04 3.11 -8.88; Rh 2.67 -1.58 -8.88; N -6.60 1.91 6.64; N -1.65 0.48 9.48; N 0.41 -1.67 9.48; N 1.24 1.19 9.48; Rh -3.94 0.84 -8.76; Rh 1.25 -3.83 -8.76; Rh 2.70 3.00 -8.76; Rh -1.44 -3.93 -8.75; Rh -2.68 3.21 -8.75; Rh 4.12 0.72 -8.75; Rh 5.36 -4.67 -6.62; Rh 6.74 -2.34 -6.62; N -5.79 4.77 6.64; N -2.47 -2.39 9.46; N -0.83 3.34 9.46; N 3.31 -0.94 9.46; Ta -6.19 0.24 8.05; Ta -5.37 3.10 8.05; Rh 4.00 -3.81 -8.81; Ta -7.44 5.23 5.17; Rh 5.45 -1.56 -8.81; N -4.53 -0.23 9.45; N -3.72 2.64 9.47; N -1.23 -1.24 -10.55; N -0.46 1.69 -10.55; N 1.69 -0.45 -10.55; Rh -5.37 3.10 -8.71; Ta -1.23 -1.20 10.97; Ta -0.42 1.67 10.97; Ta 1.65 -0.47 10.97; N -3.36 0.94 -10.65; N 0.86 -3.38 -10.65; N 2.50 2.44 -10.65; N 5.38 -3.10 9.44; N -2.91 5.50 9.45; Rh 8.04 -4.68 -6.58; N 3.70 -2.62 -10.54; Ta -3.30 0.97 10.95; N 4.51 0.28 -10.64; N -8.68 4.04 6.66; N -6.60 1.91 9.47; Rh 6.68 -3.94 -8.81; Ta -4.11 -1.91 10.94; Ta 0.40 4.52 10.94; Ta 3.72 -2.61 10.94; Ta -2.50 3.83 10.94; N -5.79 4.77 9.47; Ta -7.44 5.24 8.05; N 2.88 -5.54 -10.64; N -5.37 3.10 -10.68; Ta -6.18 0.25 10.94; N 6.63 -1.89 -10.54; Ta -5.37 3.10 10.98; N 5.80 -4.80 -10.54; Ta -4.56 5.97 10.95; N -8.68 4.04 9.45; Ta -8.26 2.37 10.95; Ta -7.44 5.23 10.94; N 8.74 -4.05 -10.64"}, "run_times": ["relaxations with the learned potential PET-MAD, which propose the guest's sites, 3 runs (108 to 187 atoms): 112 to 245 s each on 16 vCPUs (AMD EPYC, Intel Xeon).", "r²SCAN relaxation, 4 runs (108 to 109 atoms): 127 to 594 s each on 8 vCPUs (AMD EPYC).", "r²SCAN single point, with a search for lower electronic states, in the DFT code, 3 runs (108 to 187 atoms): 35 to 323 s each on one H200.", "r²SCAN single point, with a search for lower electronic states, in the DFT code, 5 runs (108 to 187 atoms): 445 to 7,366 s each on 16 vCPUs (AMD EPYC, Intel Xeon).", "PBEsol stresses of the perfect crystal, for its lattice, in the DFT code (1 atoms): 6 s on 16 vCPUs (AMD EPYC).", "PBEsol single point, with a search for lower electronic states, in the DFT code (108 atoms): 248 s on 16 vCPUs (AMD EPYC).", "PBEsol single point, with a search for lower electronic states, in the DFT code, 4 runs (108 to 188 atoms): 25 to 104 s each on one H100.", "RPBE stresses of the perfect crystal, for its lattice, in the DFT code (1 atoms): 5 s on 16 vCPUs (AMD EPYC).", "RPBE single point, with a search for lower electronic states, in the DFT code (108 atoms): 256 s on 16 vCPUs (AMD EPYC).", "RPBE single point, with a search for lower electronic states, in the DFT code, 3 runs (108 to 187 atoms): 24 to 98 s each on one H200.", "r²SCAN relaxation, 8 runs (187 atoms): 336 to 715 s each on 16 vCPUs (AMD EPYC, AMD EPYC 9755, Intel Xeon).", "r²SCAN single point, with a search for lower electronic states, in the DFT code, in which at least one calculation stopped for want of memory, 3 runs (187 atoms): 284 to 3,490 s each on 16 vCPUs (AMD EPYC, Intel Xeon).", "r²SCAN single point, with a search for lower electronic states, in the DFT code, 2 runs (187 atoms): 1,941 to 5,072 s each on 32 vCPUs (AMD EPYC, Intel Xeon).", "PBEsol single point, with a search for lower electronic states, in the DFT code, 2 runs (187 atoms): 56 to 89 s each on one H200.", "RPBE single point, with a search for lower electronic states, in the DFT code, 3 runs (187 to 188 atoms): 76 to 105 s each on one H100.", "r²SCAN relaxation (187 atoms): 23 s on one H200.", "r²SCAN relaxation, 5 runs (187 to 188 atoms): 21 to 98 s each on one H100.", "r²SCAN single point, with a search for lower electronic states, in the DFT code, 3 runs (187 to 188 atoms): 125 to 256 s each on one H100."]}